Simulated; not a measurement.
{"title": "Hydrogen abstraction by a radical, on α-cristobalite SiO₂(101) with 4.9 single silanols per nm²: first SiH₃(NiPr₂) binds at O–H and loses NiPr₂ as HNiPr₂; and in this step the radical OH takes a hydrogen from the grafted group's central atom", "sort": "hydrogen abstraction by a radical", "process": "Steps of this sort occur in a plasma's half-cycle of atomic layer deposition. These molecules and this surface are one of many combinations that were calculated for comparison, and need not be a working process.", "equation": "O–SiH₃* + OH → O–SiH₂* + H₂O", "notation": "A star marks what is bound to the surface. The atoms before a grafted atom count the surface's hydrogens that its ligands have taken, and it may be bonded to more. NiPr₂ is diisopropylamido.", "surface": "α-cristobalite SiO₂(101) with 4.9 single silanols per nm², carrying the product of O–H* + SiH₃(NiPr₂) → O–SiH₃* + HNiPr₂. Its Si atom is bonded to one O of the face's own", "molecules": ["SiH₃(NiPr₂), (diisopropylamino)silane (DIPAS)", "OH, hydroxyl radical"], "series": [{"series": "on α-cristobalite SiO₂(101) with 4.9 single silanols per nm²: first SiH₃(NiPr₂) binds at O–H and loses NiPr₂ as HNiPr₂; and in this step the radical R takes a hydrogen from the grafted group's central atom", "what_changes": "the radical R", "here": "OH"}], "method": {"slab": "The slab was cut from the bulk crystal, with two sheets of tetrahedra. Its lowest layers are held at the bulk's places, and their cut bonds are capped with H. Its top was annealed with the learned potential PET-MAD-S 1.6, and r²SCAN+rVV10 then chose among several forms. The cell has r²SCAN+rVV10's own lattice constants. For this record DFT relaxed all but the 40 held atoms of the slab's 115 (Si₃₃H₁₈O₆₄), in a periodic cell of 12.86 by 12.86 Å at 99° (1.63 nm²) that is 25 Å high. Any DFT that went into making the slab beforehand, as for its lattice constants, was done in our DFT code, another plane-wave PAW code.", "dft": "Plane-wave PAW DFT in VASP 6.6.1, with a cutoff of 500 eV, the Γ point alone, Gaussian smearing of 0.01 eV and a dipole correction. Each gas is one molecule in a box, at the same cutoff. The PAW datasets are VASP's H_GW, O_GW_new and Si, whose projectors are applied in real space on slabs. Structures were converged on r²SCAN+rVV10's own forces, to 0.03 eV/Å unless a doubt says otherwise, by our optimiser, in which a learned potential only chooses the next point. Each energy is then a single point from a fresh start, with its total moment held at a whole number. Where a closed shell on a slab had orbitals that polarise easily, or a narrow gap, a start with opposed moments was tried too, and a triplet if that won, if the gap was narrow or, in r²SCAN+rVV10, if one atom had filled and empty levels close together. A molecule with a small gap was tried at other total moments. Other methods began from r²SCAN+rVV10's moments, and on a slab kept an open shell's total. The lowest state is given, and that search can miss a lower one. The values in HSE06-D3(BJ), rev-vdW-DF2 and RPBE are such single points on r²SCAN+rVV10's structures, and not those methods' own minima or saddles. RPBE has no dispersion term, so can put a state that dispersion binds, as it does a large adsorbed molecule, far too high. Short launches in RPBE start each run, seed its spins, and print the charges of r²SCAN+rVV10's orbitals, which they then hold still. Their energies and forces, of which VASP can warn, aren't used.", "search": "The radical was set down by rule at the 2 most open sites, and the path was sought in DFT from there, with no wider search. Another path, or another reaction altogether, may exist.", "clusters": "A value “on a cluster” is the slab's in HSE06-D3(BJ), plus the named method's less HSE06-D3(BJ)'s on H5O2Si, which is cut from each structure around the reacting atoms, with H on its 1 cut bonds. A gas is its own cluster. Those runs are PySCF's, all-electron and scalar-relativistic (X2C), with density fitting and no counterpoise correction. The functionals are in x2c-TZVPPall with added diffuse functions, and the VV10 and rVV10 terms are evaluated on densities that were converged without them. CCSD(T) is on restricted Hartree–Fock orbitals in x2c-TZVPPall, with a frozen core, and without the empty natural orbitals that MP2 and HSE06 hardly fill. MP2 adds those orbitals and the step to x2c-QZVPPall with diffuse functions, without extrapolating. Whatever the cluster leaves out, such as most of a molecule's binding by dispersion, stays the hybrid's. As a test of the cut, the change from r²SCAN+rVV10 to HSE06-D3(BJ) in the reaction energy differs by 0.03 eV between cluster and slab, or 2% of that value. In six other cases, ωB97M-V's values on a cluster lay a mean 0.07 eV (6%) from its values on the whole slab in our DFT code, mostly binding more, and 0.19 eV (25%) for one adsorption.", "zero_point_terms": "They are harmonic, from the vibrations of 7 atoms at and around the reacting bonds, with all the others held. Each is for r²SCAN+rVV10's own states, and needn't suit a method whose value is between others. DFT's are from central differences of 0.03 Å, which soften the turning of an X–H, so that a free H₂'s or HF's reads up to about 200i cm⁻¹. "}, "known_errors": ["This sort of step hasn't been checked against measurements. Where 17 of our saddles' energies from the gas were set against experiments, mostly for small molecules on silicon and metals, r²SCAN+rVV10 was off by 0.38 eV on average (70% of their mean size), and too low in 16. On the same structures the error was 0.30 eV (55%) in rev-vdW-DF2, 0.28 eV (51%) in RPBE. These checks, and any counts of repeated searches, are from calculations in our DFT code, another code. On our DFT code's structures for 81 cases, VASP's barriers and energies differed from that code's by a mean 0.016 eV in r²SCAN+rVV10 (1.4% of their mean size), by 0.009 eV or less in HSE06-D3(BJ) and RPBE (under 1%), and by 0.031 eV in rev-vdW-DF2 (3%). In the 38 quickest of 64 cases that were repeated whole, r²SCAN+rVV10's values differed by a median 0.013 eV (1%). But three of those searches ended with another path or site, and had values up to fourfold, or 1.5 eV, apart.", "In our DFT code, a finer k-mesh moved barriers and reaction energies by under 0.01 eV on average (under 1%), and by 0.17 eV at most.", "Energies are electronic ones, extrapolated to no smearing, with no zero-point, thermal or entropy terms and no spin–orbit coupling. They hold for this slab and coverage, and the slab's size wasn't varied for this case."], "reacting_bonds": {"site_and_mechanism": "from a SiH₃ bonded to one O", "bonds_to_form": ["O116–H115"], "bonds_to_break": ["Si112–H115"]}, "outcome": "No barrier was found along this path. DFT followed it downhill to the reacted state. It starts 0.05 eV below the reactants apart, with the gas's nearest atom 2.3 Å from one of the surface's. The path's largest rise is from the path's end to the products apart.", "values": [{"quantity": "barrier from the path's start to its end", "definition": "No saddle was found, in r²SCAN+rVV10. The other methods didn't test that.", "eV": {"r²SCAN+rVV10": 0.0}}, {"quantity": "largest rise", "definition": "Each method's own largest rise from one state to a later one, between the reactants and the products, among the states that it calculated. In r²SCAN+rVV10 it's from the path's end to the products apart.", "eV": {"r²SCAN+rVV10": 0.64, "CCSD(T) on a cluster": 0.58, "HSE06-D3(BJ)": 0.61, "rev-vdW-DF2": 0.59, "RPBE": 0.27, "ωB97M-V on a cluster": 0.59}, "agreement": "The slab's 3 methods with dispersion span 0.05 eV, or 8% of r²SCAN+rVV10's value.", "zero_point_term_to_add_eV": {"r²SCAN+rVV10": -0.11}}, {"quantity": "reaction energy", "definition": "The energy of the products apart less that of the reactants apart. It's negative where the step releases energy. The surface after was relaxed from this path's end, and may not be in its lowest form.", "eV": {"r²SCAN+rVV10": -1.19, "CCSD(T) on a cluster": -1.14, "HSE06-D3(BJ)": -1.24, "rev-vdW-DF2": -1.38, "RPBE": -1.34, "ωB97M-V on a cluster": -1.12}, "agreement": "The slab's 3 methods with dispersion agree on the sign, and span 0.19 eV, or 16% of r²SCAN+rVV10's value. RPBE, without dispersion, has the same sign as r²SCAN+rVV10.", "zero_point_term_to_add_eV": {"r²SCAN+rVV10": 0.07}}, {"quantity": "reaction energy before anything leaves", "definition": "The energy of the path's end less that of the reactants apart.", "eV": {"r²SCAN+rVV10": -1.84, "CCSD(T) on a cluster": -1.72, "HSE06-D3(BJ)": -1.85, "rev-vdW-DF2": -1.97, "RPBE": -1.62, "ωB97M-V on a cluster": -1.71}, "agreement": "The slab's 3 methods with dispersion agree on the sign, and span 0.13 eV, or 7% of r²SCAN+rVV10's value. RPBE, without dispersion, has the same sign as r²SCAN+rVV10.", "zero_point_term_to_add_eV": {"r²SCAN+rVV10": 0.18}}, {"quantity": "desorption energy of what leaves", "definition": "The energy of the products apart less that of the path's end. It includes the surface's relaxation afterwards, and no barrier to it was searched for.", "eV": {"r²SCAN+rVV10": 0.64, "CCSD(T) on a cluster": 0.58, "HSE06-D3(BJ)": 0.61, "rev-vdW-DF2": 0.59, "RPBE": 0.27, "ωB97M-V on a cluster": 0.59}, "agreement": "The slab's 3 methods with dispersion agree on the sign, and span 0.05 eV, or 8% of r²SCAN+rVV10's value. RPBE, without dispersion, has the same sign as r²SCAN+rVV10.", "zero_point_term_to_add_eV": {"r²SCAN+rVV10": -0.11}}], "notes": ["A separate search over sites and conformers found no product of this equation alone that lies more than 0.05 eV below this path's.", "HSE06-D3(BJ)'s exact exchange is on VASP's coarser grid (PRECFOCK = Fast). "], "states": {"about": "All of these are r²SCAN+rVV10's, unless a key names another method. An atom's number is its place in the cell, and a bonded neighbour is any atom within about 1.3 times the sum of the covalent radii, which at a saddle can be a mere contact. Energies count from the surface before the step, with any arriving gas far away. Stiff vibrations are the harmonic ones above 1300 cm⁻¹, of the atoms around the reacting bonds alone. An atom's moment is that within its Voronoi cell. A slab's gap and edges are those of the whole thin slab at its k-points, surface states and underside included, so they aren't the material's own. Where a molecule has no bound empty level, its LUMO is a state of its box. The dipole is the whole cell's, and is positive where its positive end is on top. Bader's charges are from VASP's smooth valence density, in basins that critic2 found, and in tests lay up to 0.23 e from those of our DFT code (about 6% of Si's, and 10% of H's). ", "in_order": [{"state": "the surface before the step", "is": "a minimum", "lengths_Å": {"Si112–H115": 1.48}, "stiff_vibrations_per_cm": [2197, 2235, 2248], "bonded_neighbours_Å": {"Si112": "H114 1.48, H115 1.48, H113 1.49, O98 1.63", "H115": "Si112 1.48"}, "bader_charges_e": {"Si112": 2.78, "H115": -0.65}, "gap_eV": {"r²SCAN+rVV10": 6.59, "HSE06-D3(BJ)": 7.51}, "band_edges_from_the_vacuum_eV": {"r²SCAN+rVV10": {"highest_filled": -8.12, "lowest_empty": -1.52}, "HSE06-D3(BJ)": {"highest_filled": -8.85, "lowest_empty": -1.34}}, "dipole_e_Å": 0.0}, {"state": "the arriving gas", "is": "a molecule of HO", "stiff_vibrations_per_cm": [3693], "bonded_neighbours_Å": {"O116": "H117 0.97"}, "bader_charges_e": {"O116": -0.61}, "moments_muB": {"molecule": 1.0, "O116": 0.95}, "homo_lumo_gap_eV": {"r²SCAN+rVV10": 2.33, "HSE06-D3(BJ)": 4.09}}, {"state": "the path's start", "is": "no minimum, but the point from which DFT's free relaxation began, as a rule placed it", "energy_eV": -0.05, "lengths_Å": {"O116–H115": 2.3, "Si112–H115": 1.49}}, {"state": "the path's end", "is": "a minimum", "energy_eV": -1.84, "lengths_Å": {"O116–H115": 0.97, "Si112–H115": 2.92}, "stiff_vibrations_per_cm": [1633, 2160, 2204, 3524, 3767], "bonded_neighbours_Å": {"Si112": "H114 1.49, H113 1.49, O98 1.63", "H115": "O116 0.97", "O116": "H115 0.97, H117 0.98"}, "bader_charges_e": {"Si112": 2.09, "H115": 0.64, "O116": -1.31}, "moments_muB": {"cell": 1.0, "Si112": 0.63}, "gap_eV": {"r²SCAN+rVV10": 2.5, "HSE06-D3(BJ)": 3.03}, "dipole_e_Å": 0.0}, {"state": "the surface after the step", "is": "a minimum", "stiff_vibrations_per_cm": [2153, 2192], "bonded_neighbours_Å": {"Si112": "H114 1.49, H113 1.49, O98 1.65"}, "bader_charges_e": {"Si112": 2.09}, "moments_muB": {"cell": 1.0, "Si112": 0.71}, "gap_eV": {"r²SCAN+rVV10": 2.56, "HSE06-D3(BJ)": 3.11}, "band_edges_from_the_vacuum_eV": {"r²SCAN+rVV10": {"highest_filled": -5.5, "lowest_empty": -2.94}, "HSE06-D3(BJ)": {"highest_filled": -5.93, "lowest_empty": -2.82}}, "dipole_e_Å": -0.05}, {"state": "the leaving gas", "is": "a molecule of H₂O", "lengths_Å": {"O116–H115": 0.96}, "stiff_vibrations_per_cm": [1628, 3778, 3882], "bonded_neighbours_Å": {"H115": "O116 0.96", "O116": "H117 0.96, H115 0.96"}, "bader_charges_e": {"H115": 0.61, "O116": -1.24}, "homo_lumo_gap_eV": {"r²SCAN+rVV10": 7.19, "HSE06-D3(BJ)": 7.96}}]}, "structures": {"about": "Positions in Å of the reacting groups and the atoms that hold them, with the vacuum along +z. The slab is periodic in its plane, so two bonded atoms may be printed a cell apart. The minima and saddles are r²SCAN+rVV10's.", "the path's start": "O98 1.22 11.26 13.86; Si112 1.68 11.32 15.42; H113 2.31 12.63 15.67; H114 2.62 10.23 15.74; H115 0.47 11.21 16.29; O116 -1.41 11.10 17.61; H117 -1.09 11.31 18.50", "the path's end": "O98 1.33 11.28 13.82; Si112 1.66 11.17 15.42; H113 2.32 12.43 15.85; H114 2.51 9.98 15.71; H115 -0.78 12.72 15.78; O116 -0.91 13.67 15.65; H117 -0.10 13.99 15.23"}, "run_times": ["search for the lowest product with the learned potential PET-MAD and D3(BJ), 2 runs (117 to 137 atoms): 462 to 790 s each on 16 vCPUs (AMD EPYC).", "first guesses at the step's saddles with the learned potential PET-MAD and D3(BJ) (137 atoms): 559 s on 16 vCPUs (AMD EPYC).", "relaxations with a learned potential, and not DFT (115 atoms): 38 s on one shared H100.", "checks of the proposed structures with the learned potential PET-MAD and D3(BJ) (137 atoms): 105 s on 8 vCPUs (AMD EPYC).", "single points of a molecule or a capped cluster in HSE06-D3(BJ), ωB97M-V, r²SCAN+rVV10, in a triple-zeta basis, in PySCF, 5 runs (2 to 8 atoms): 9 to 80 s each on 8 vCPUs (AMD EPYC, Intel Xeon).", "CCSD(T) of a molecule or a capped cluster in a triple-zeta basis, with MP2 in a quadruple-zeta one, in PySCF, 5 runs (2 to 8 atoms): 9 to 69 s each on 8 vCPUs (AMD EPYC, Intel Xeon)."]}